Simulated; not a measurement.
{"formula": "BaHfS3", "space_group": "Pnma", "property": "refractive index and optical absorption", "method": {"name": "r²SCAN by independent particles, moved to HSE06's gap, without excitons, local fields, phonons or spin–orbit coupling", "program": "dft", "known_error": "In our tests on 54 crystals with direct gaps over 1.2 eV, it missed the refractive index measured below the gap by 3% on average, while Abbe numbers were about a quarter too high, and absorption near the edge was often only half the measured."}, "notes": ["The onsets share the error of HSE06's gap. In our tests on 150 semiconductors to which it gave 1 to 4 eV, HSE06 missed the measured gap by 0.3 eV on average, and was up to about 1 eV too narrow in ionic ones.", "The remaining notes are on the crystal's structure and ground state.", "The gap in r²SCAN is typically 20 to 30% too narrow, by our tests.", "With spin–orbit coupling a gap in r²SCAN is usually too narrow, so it needn't be nearer the real one than the gap without."], "caution": "Some of these results are doubtful; see the notes after them.", "structure": {"cell": {"a": 7.059, "b": 9.958, "c": 7.014}, "sites": [["Ba", "4c", 0.041, 0.25, 0.4917], ["Hf", "4a", 0, 0, 0], ["S", "4c", 0.4961, 0.25, 0.5595], ["S", "8d", 0.2149, 0.5311, 0.7152]], "relaxed_in": "r²SCAN", "starting_structure": "a calculated one from the Materials Project"}, "values": {"refractive_index_at_long_wavelengths": 2.69, "electronic_permittivity": 7.24, "refractive_index_at_589_nm": 3.15, "refractive_index_at_589_nm_by_polarisation": {"along a": 3.14, "along b": 3.17, "along c": 3.14}, "birefringence_at_long_wavelengths": 0.007, "birefringence_at_589_nm": 0.025, "abbe_number": null, "onset_of_direct_absorption_at_1_per_μm_eV": 2.16, "onset_above_band_gap_eV": 0.1, "onset_of_direct_absorption_at_10_per_μm_eV": 2.51, "direct_absorption_at_589_nm_per_μm": 0.18, "efficiency_of_an_ideal_solar_cell_0.5_μm_thick_by_direct_absorption_percent": 18.6}, "ground_state": {"method": "r²SCAN", "program": "dft", "energy_above_hull_meV_per_atom": 0, "magnetic_order": "none"}, "notes_on_the_results": {"notes": ["Every transition is moved up by 0.49 eV, which makes the least direct gap 2.06 eV, as in HSE06. That is also its band gap.", "The transition across r²SCAN's least direct gap, at Γ, is forbidden or nearly so: its Kane energy 2|p|²/m is under 0.01 eV. The first transition at that point whose mean Kane energy is 1 eV or more lies 0.08 eV higher.", "The polarisations' onsets lie close together: their spread, from where one reaches 1 per μm to where all do, is 0.04 eV.", "Up to 9 eV, the mean ε₂, smoothed, has peaks of 9.7 at 4.4 eV, 6.2 at 6.6 eV and 7.2 at 8.0 eV.", "Light of 589 nm lies above the direct gap, so the index there is the real part of a complex one, which we haven't tested and which can change fast with the wavelength. The mean index rises by 0.4761 from 656 to 486 nm, for an Abbe number of 4.5, which doesn't count, since the crystal absorbs at or near those wavelengths.", "Sunlight (AM1.5G) offers 13.2 mA/cm² above the band gap of 2.06 eV, of which a film 500 nm thick on a mirror, with no reflection at its front, absorbs 11.5. With only the radiative loss of a perfect absorber with that gap, a film's efficiency would be 18.6%.", "Spin–orbit coupling, which is left out, narrows the least direct gap by 0.10 eV, and may move the onsets by as much.", "The remaining notes are on the crystal's structure and ground state.", "Learned potentials relaxed some other structures of this formula and put them higher, and DFT didn't calculate them, so one may still be lower."]}, "run_times": {"this_property": ["HSE06 single point with band energies (20 atoms, 24 k-points, bands at 6 k-points): 3.1 min on 16 vCPUs (AMD EPYC).", "r²SCAN single point with independent-particle optics, 2 runs (20 atoms, 36 k-points): 24 s (1 k-point for the optics, 75 empty bands) and 13 min (130 empty bands) on 4 vCPUs.", "Together these used 1.7 vCPU-hours."]}}